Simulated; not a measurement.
{"formula": "NaSn2MoF8", "space_group": "P-1", "property": "effective masses", "method": {"name": "r²SCAN+U without spin–orbit coupling or phonons, as the bare bands' conductivity masses, averaged over each edge's carriers at 300 K", "program": "The DFT code and BoltzTraP2 26.3.1"}, "notes": ["A carrier's mass is the harmonic mean over directions.", "The distance to the next band is the least at one k-point, among the states within 0.1 eV of the edge.", "A density-of-states mass is that of one band with both spins which would hold as many carriers.", "Spin–orbit coupling on its heavy atoms can change the masses markedly.", "The moments are held in their order, which a real crystal may have lost at 300 K. Another order, even of nearly the same energy, can halve or double a heavy mass.", "These masses can depend strongly on the U, and with the same U two codes differed by a quarter in one of our tests. Real carriers in such a crystal may hop as small polarons, which are left out.", "Coordinates of k are in the reciprocal axes of the conventional cell.", "The remaining notes are on the crystal's structure and ground state.", "The gap in r²SCAN+U may be too narrow, but a U on Mo or W can also open a gap in a crystal that is really a metal.", "r²SCAN+U can choose the wrong magnetic order, or give one to a crystal that really has none."], "caution": "Some of these results are doubtful; see the notes after them.", "values": {"electron_mass_mₑ": 0.8, "electron_masses_by_direction_mₑ": {"at 28° from [11−1]": 0.47, "at 18° from [1−10]": 0.95, "at 12° from c": 1.8}, "electron_density_of_states_mass_mₑ": 0.57, "effective_density_of_conduction_states_at_300_K_per_cm3": 1.1e+19, "conduction_bottom_at": "zone-boundary point k = (0, 0.5, 0)", "distance_to_the_next_conduction_band_of_its_spin_eV": 1.04, "distance_to_the_conduction_bottom_of_the_other_spin_eV": 0.21, "hole_mass_mₑ": 3.7, "hole_masses_by_direction_mₑ": {"at 8° from [1−10]": 1.7, "at 13° from c": 5.7, "at 23° from [110]": 20}, "hole_density_of_states_mass_mₑ": 3.0, "effective_density_of_valence_states_at_300_K_per_cm3": 1.3e+20, "valence_top_at": "zone-boundary point k = (0, 0.5, 0)", "distance_to_the_next_valence_band_of_its_spin_eV": 0.22, "distance_to_the_valence_top_of_the_other_spin_eV": 0.78}, "structure": {"cell": {"a": 5.556, "b": 5.395, "c": 7.889, "alpha": 68.1, "beta": 65.15, "gamma": 76.93}, "sites": [["Na", "1a", 0, 0, 0], ["Sn", "2i", 0.4298, 0.4737, 0.7996], ["Mo", "1b", 0, 0, 0.5], ["F", "2i", 0.3564, 0.1886, 0.3483], ["F", "2i", 0.0812, -0.1348, 0.752], ["F", "2i", 0.2281, 0.6612, 0.4381], ["F", "2i", 0.2986, 0.6651, 0.0489]], "relaxed_in": "r²SCAN+U (U = 2.7 eV on Mo)", "starting_structure": "a calculated one from the Alexandria database"}, "ground_state": {"method": "r²SCAN+U", "program": "dft", "energy_above_hull_meV_per_atom": 42, "magnetic_order": "ferromagnetic", "kind_of_order_is_decided_in_this_method": false}, "notes_on_the_results": {"notes": ["The remaining notes are on the crystal's structure and ground state.", "The crystal's relaxation moved far from the starting structure.", "The magnetic order is undecided, since the lowest states are too close to rank with confidence.", "The gap depends on the order: in r²SCAN+U and on the same k-points, another state, with opposed spins and no net moment, has a gap that is 0.12 eV wider."], "on_the_method": {"known_error": "We have no test on magnets or on bands as narrow as its holes', whose masses depend strongly on the functional and the U, and whose real carriers often hop as small polarons."}}, "run_times": {"this_property": ["r²SCAN+U single point with band energies, 5 runs (12 atoms, 216 k-points, spin-polarised): from 15 s (bands at 136 k-points) to 48 s (bands at 263 k-points) on 16 vCPUs, summing to 2.5 min.", "BoltzTraP2, band interpolation and Boltzmann transport (12 atoms, 5 bands, 651 irreducible k-points): 13 s on 4 vCPUs (AMD EPYC).", "Together these used 42 vCPU-minutes."]}}